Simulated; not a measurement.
{"material": "P-3m1 Ca(OH)₂(0001) on Pm-3m NiAl(111)", "what": "A dielectric film's permittivity, and the inverse capacitance of its ideal interface, calculated in r²SCAN+rVV10", "check_against_measurements": "The interface capacitance from this method failed its check against measurements, so it is only an ideal, abrupt interface's and shouldn't be taken for a real device's. On six measured capacitors it did worse than guessing, being about 60 m²/F too low for two of amorphous Al₂O₃, for which sapphire stood in, and from 7 too low to 9 too high for the others. The permittivities were far better than guessing, but also missed the bars that were set beforehand: the static one through a few crystals with soft modes, and the electronic one narrowly.", "cell": {"method": "Both lattices are from r²SCAN+rVV10 in VASP, and the electrode is strained to fit the film. This is the pair's smallest fit, whose faces needn't be those that would grow. The learned potential PET-MAD, with D3's dispersion, relaxed 32 placings and chose the endings and how the two lie. r²SCAN+rVV10 in our DFT code then relaxed the stack to 0.01 eV/Å, within any symmetry that it nearly had, and with the electrode's last 3 Å held where that potential left it. The DFT runs have no spin. It wasn't searched for unstable modes, and nothing tests whether the two would react.", "film": {"bulk_lattice_lengths_A": [3.573, 3.573, 4.729], "atoms": 100, "thickness_between_outer_atoms_A": 23.1, "plane_at_the_interface_before_relaxing": "4 H"}, "electrode": {"bulk_lattice_lengths_A": [2.857, 2.857, 2.857], "atoms": 36, "thickness_between_outer_atoms_A": 8.7, "plane_at_the_interface_before_relaxing": "3 Al", "strain_in_the_plane": "+2.1% and +2.1%"}, "shortest_distance_across": "2.00 Å, from the electrode's Al to the film's O"}, "with_frozen_ions": {"method": "r²SCAN+rVV10, with electrons and then holes drawn in by a charged sheet over the film. The ions are frozen.", "program": "our DFT code", "no_value": "The gate changed the filling of the film's own levels by more than our limit, which is 2% of the added carriers, with both electrons and holes. That says nothing of a real stack's leakage, since this functional's gaps are too narrow and the levels may belong to the film's cut faces."}, "bulk_crystal": {"method": "The dielectric response of the film's bulk crystal in r²SCAN+rVV10, along the film's normal, at 0 K and in a fixed cell", "program": "our DFT code", "known_error": "Against measurements, the electronic value was 5% too high on average (41 crystals). The static one was a median of 5% off (43), but up to 60% too high where a mode is soft, and over three times too high in rutile.", "warnings": ["Some of these results are doubtful; see the notes after them."], "pressure_at_this_lattice_GPa": 0.1, "static_permittivity": 4.34, "electronic_permittivity": 2.49, "notes_on_the_results": {"warnings": ["The static dielectric tensor may be off by 0.2% because a polar mode is soft. Rerun with .accuracy('high') and without any SCF tolerance, then compare the two tensors."]}}, "structure": {"about": "As relaxed above. The first 100 atoms are the film's.", "cell_in_the_plane_A": [[7.145, 0.0], [-3.573, 6.188]], "symbols": "H O Ca O H H O Ca O H H O Ca O H H O Ca O H H O Ca O H H O Ca O H H O Ca O H H O Ca O H H O Ca O H H O Ca O H H O Ca O H H O Ca O H H O Ca O H H O Ca O H H O Ca O H H O Ca O H H O Ca O H H O Ca O H H O Ca O H H O Ca O H Ni Al Ni Al Ni Al Ni Al Ni Al Ni Al Ni Al Ni Al Ni Al Ni Al Ni Al Ni Al Ni Al Ni Al Ni Al Ni Al Ni Al Ni Al", "positions_A": "1.80 1.04 38.87; 1.80 1.04 37.91; -3.56 6.20 36.78; 0.02 2.07 35.63; 0.02 2.07 34.67; 1.80 1.04 34.12; 1.80 1.04 33.15; 0.02 0.01 32.02; 0.02 2.07 30.87; 0.02 2.07 29.91; 1.80 1.04 29.36; 1.80 1.04 28.40; 0.02 0.01 27.26; 0.02 2.07 26.11; 0.02 2.07 25.15; 1.80 1.04 24.60; 1.80 1.04 23.64; 0.02 0.01 22.50; 0.02 2.07 21.37; 0.02 2.07 20.40; 2.00 1.00 19.82; 1.86 0.96 18.87; -0.03 0.01 17.82; 0.02 2.07 16.92; 0.02 2.07 15.95; 0.02 4.13 38.87; 0.02 4.13 37.91; -1.77 3.10 36.78; -1.77 5.17 35.63; -1.77 5.17 34.67; 0.02 4.13 34.12; 0.02 4.13 33.15; -1.77 3.10 32.02; -1.77 5.16 30.87; -1.77 5.17 29.91; 0.01 4.13 29.36; 0.02 4.13 28.40; -1.77 3.10 27.26; -1.77 5.16 26.11; -1.77 5.17 25.15; 0.01 4.13 24.60; 0.01 4.13 23.64; -1.77 3.10 22.50; -1.76 5.16 21.35; -1.81 5.24 20.39; -0.05 4.32 19.82; 0.06 4.22 18.87; -1.75 3.14 17.82; -1.92 5.41 16.44; -1.56 4.69 15.78; 5.38 1.04 38.87; 5.37 1.04 37.91; 0.02 6.20 36.79; 3.59 2.07 35.63; 3.59 2.07 34.67; 5.37 1.04 34.12; 5.37 1.04 33.15; 3.59 0.01 32.02; 3.59 2.07 30.87; 3.59 2.07 29.91; 5.37 1.04 29.36; 5.37 1.04 28.40; 3.59 0.01 27.26; 3.59 2.07 26.11; 3.59 2.07 25.15; 5.38 1.04 24.60; 5.38 1.04 23.64; 3.59 0.01 22.51; 3.58 2.07 21.35; 3.67 2.07 20.39; 5.24 0.89 19.82; 5.28 1.03 18.87; 3.59 0.01 17.57; 3.87 2.08 16.44; 3.07 2.13 15.78; 3.59 4.13 38.87; 3.59 4.13 37.91; 1.80 3.10 36.78; 1.80 5.17 35.63; 1.80 5.17 34.67; 3.59 4.13 34.12; 3.59 4.13 33.15; 1.80 3.10 32.02; 1.80 5.16 30.87; 1.80 5.16 29.91; 3.59 4.13 29.36; 3.59 4.13 28.40; 1.80 3.10 27.26; 1.80 5.16 26.11; 1.80 5.16 25.15; 3.59 4.13 24.60; 3.59 4.13 23.63; 1.80 3.10 22.50; 1.80 5.18 21.35; 1.76 5.09 20.39; 3.59 4.13 19.89; 3.59 4.13 18.93; 1.83 3.06 17.82; 1.67 4.91 16.44; 2.11 5.59 15.78; 0.02 2.07 6.00; 5.97 0.01 6.50; 4.78 2.07 7.31; 0.02 2.07 8.23; 5.97 0.01 8.98; 4.78 2.07 9.78; 0.02 2.07 10.67; 5.97 0.01 11.42; 4.77 2.07 12.26; 0.02 2.07 13.17; 6.00 0.06 13.81; 4.79 2.07 14.66; 3.59 4.13 6.00; 2.40 2.07 6.50; 1.21 4.13 7.31; 3.59 4.13 8.23; 2.40 2.07 8.98; 1.21 4.13 9.78; 3.59 4.13 10.69; 2.40 2.07 11.42; 1.21 4.14 12.26; 3.59 4.13 13.19; 2.34 2.08 13.81; 1.20 4.13 14.66; 3.59 0.01 6.00; -1.18 4.13 6.50; 1.21 0.01 7.31; 3.59 0.01 8.23; -1.18 4.13 8.98; 1.21 0.01 9.78; 3.59 0.01 10.69; -1.18 4.13 11.42; 1.21 0.00 12.26; 3.59 0.01 13.20; -1.15 4.08 13.81; 1.21 0.02 14.66"}, "run_times": ["structure search with the learned potential PET-MAD and D3 (136 atoms): 354 s on 16 vCPUs (AMD EPYC).", "r²SCAN+rVV10 relaxation of the stack in our DFT code (136 atoms): 132 s on 16 vCPUs (AMD EPYC).", "r²SCAN+rVV10 gating of the stack with frozen ions in our DFT code (136 atoms): 256 s on 16 vCPUs (AMD EPYC).", "r²SCAN+rVV10 gating of the stack in our DFT code, with no result: 271 s on 16 vCPUs (AMD EPYC).", "r²SCAN+rVV10 dielectric response of the bulk crystal in our DFT code (5 atoms): 19 s on 16 vCPUs (AMD EPYC)."]}